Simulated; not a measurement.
{"formula": "La3Ag4In7", "space_group": "C2/m", "property": "Bader charges", "method": {"name": "r²SCAN, with Bader's analysis of the density", "program": "our DFT code", "known_error": "In our tests on over 100 crystals, our DFT code's and VASP's mean charges of an element differed by 0.01 e in the median, and by about 0.3 e at most, in perchlorates, where our DFT code's match a calculation with all the electrons."}, "notes": ["Sites are numbered by element in the order of the structure's list, and are given only where an element's atoms differ by 0.05 e or more.", "A Bader charge is not an oxidation state: in a salt it's usually smaller, and in an alloy it also counts how the atoms share the space.", "Our own script averages the atoms' charges, and gives any maximum of the density on a bond between two like atoms of a non-metal or metalloid to those atoms.", "Electrons between the atoms, as in an electride, count as an atom's unless the density has a maximum there."], "values": {"mean_charges_e": {"La": 1.47, "Ag": -0.75, "In": -0.2}, "charges_of_unlike_sites_e": {"La1": 1.55, "La2": 1.43, "Ag1": -0.68, "Ag2": -0.81, "In1": -0.24, "In2": -0.19, "In3": -0.22, "In4": -0.18}, "mean_basin_volumes_Å3": {"La": 24.5, "Ag": 24.2, "In": 25.1}}, "structure": {"cell": {"a": 17.468, "b": 4.688, "c": 10.565, "beta": 126.81}, "sites": [["La", "2a", 0, 0, 0], ["La", "4i", 0.3115, 0, 0.3083], ["Ag", "4i", 0.1355, 0, 0.8588], ["Ag", "4i", 0.3439, 0, 0.7194], ["In", "2c", 0, 0, 0.5], ["In", "4i", 0.1551, 0, 0.4257], ["In", "4i", 0.3302, 0, 0.9645], ["In", "4i", 0.4996, 0, 0.7111]], "relaxed_in": "r²SCAN", "starting_structure": "a calculated one from the Alexandria database"}, "ground_state": {"method": "r²SCAN", "program": "our DFT code", "energy_above_hull_meV_per_atom": 0, "magnetic_order": "none"}, "run_times": {"this_property": ["Our DFT code, r²SCAN single point with Bader charges (14 atoms, 288 k-points): 24 s on 16 vCPUs (AMD EPYC)."]}}